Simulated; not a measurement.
{"material": "amorphous W₅₈Ta₃₇Y₅", "nominal_atomic_percent": {"Ta": 37.0, "W": 58.0, "Y": 5.0}, "how_its_cells_were_made": "The learned potential PET-MAD-S 1.6 cooled 6 melts of about 100 atoms (starting temperature 3000 to 3500 K) at 25 to 210 K/ps, with its pressure corrected to DFT's, to 45% of their starting temperature, and then to 300 K in a few ps. VASP, in r²SCAN at one k-point, without spin, then relaxed each glass's atoms and volume at 0 K. So fast a quench leaves more disorder than a real glass has, and the composition may really crystallise or unmix.", "cell": "Number 6 of 6. One cell's values scatter about the glass's.", "atoms_in_the_cell": {"Ta": 37, "W": 58, "Y": 5}, "structure": {"method": "A learned potential's quench, relaxed in r²SCAN by VASP.", "cubic_cell_side_angstrom": 12.135, "positions_angstrom": {"Ta": [[9.93, 11.68, 2.73], [3.75, 2.29, 8.48], [4.3, 2.87, 2.38], [11.09, 9.21, 4.26], [1.8, 5.75, 11.85], [4.86, 5.67, 1.11], [8.18, 3.86, 5.49], [3.31, 9.45, 10.13], [9.21, 2.61, 2.1], [8.16, 10.16, 0.52], [0.32, 10.8, 6.48], [1.18, 3.36, 7.63], [6.72, 3.44, 0.98], [5.98, 8.43, 11.45], [1.97, 3.6, 1.35], [3.55, 9.16, 3.1], [1.52, 2.83, 10.59], [0.01, 5.29, 9.3], [2.54, 8.87, 7.09], [0.53, 9.8, 8.98], [6.87, 5.37, 11.19], [6.49, 5.87, 6.27], [9.22, 5.14, 0.81], [10.69, 7.95, 9.49], [5.44, 9.51, 8.61], [10.56, 10.17, 11.13], [8.83, 2.94, 11.08], [11.86, 7.66, 6.87], [7.21, 0.65, 5.47], [3.14, 11.51, 7.85], [6.09, 11.24, 10.83], [2.63, 4.04, 4.43], [8.66, 1.66, 7.69], [6.3, 2.19, 10.11], [1.68, 5.92, 6.67], [7.91, 0.8, 0.49], [10.77, 4.49, 6.74]], "W": [[4.45, 1.37, 5.4], [3.81, 0.56, 10.41], [3.75, 10.76, 0.44], [8.21, 9.43, 9.64], [7.04, 6.99, 9.13], [5.39, 4.7, 8.9], [10.55, 11.56, 8.63], [2.69, 1.15, 0.77], [0.92, 8.84, 11.69], [2.79, 4.96, 9.23], [9.83, 1.93, 4.73], [5.78, 0.33, 7.95], [9.2, 6.4, 7.68], [6.64, 2.26, 3.48], [4.33, 6.62, 10.54], [2.52, 11.22, 4.86], [11.83, 2.17, 2.53], [8.51, 0.05, 10.06], [10.15, 4.53, 3.79], [4.34, 7.04, 7.79], [10.59, 9.21, 1.49], [12.03, 5.07, 2.04], [7.65, 5.52, 3.3], [8.86, 7.66, 11.54], [4.16, 3.57, 11.41], [11.34, 1.45, 6.82], [3.79, 6.77, 5.17], [0.66, 7.77, 2.11], [5.54, 7.28, 3.3], [2.78, 6.19, 2.69], [11.41, 6.82, 11.91], [11.48, 3.95, 11.86], [7.36, 7.45, 1.45], [7.96, 4.16, 8.54], [9.57, 5.42, 10.16], [1.51, 8.4, 4.64], [3.24, 8.01, 0.64], [9.85, 9.28, 6.96], [5.33, 0.95, 0.63], [9.39, 6.85, 5.24], [3.91, 4.34, 6.72], [0.94, 0.82, 8.65], [7.22, 11.95, 2.88], [12.03, 0.27, 4.41], [11.0, 2.65, 9.31], [5.79, 9.88, 1.85], [4.26, 12.02, 2.94], [12.11, 6.26, 4.44], [1.92, 1.33, 6.11], [6.16, 2.9, 6.98], [5.35, 4.54, 4.2], [10.04, 7.0, 2.59], [0.17, 3.2, 4.83], [1.64, 7.38, 9.35], [7.24, 8.31, 6.92], [7.76, 10.88, 7.51], [2.12, 1.47, 3.34], [9.74, 11.59, 5.68]], "Y": [[1.07, 10.85, 2.11], [8.05, 9.29, 3.99], [5.19, 10.14, 5.54], [10.98, 0.95, 12.04], [1.21, 11.68, 11.09]]}}, "density": {"method": "The volume that VASP's r²SCAN gave after the learned potential's quench.", "known_error": "Against 31 measured amorphous metals it was 3% high on average, and its root-mean-square error in a change was 9%.", "g_per_cm3": 16.5}, "resistivity": {"method": "Calculated by the Kubo–Greenwood formula, in r²SCAN without spin, by our plane-wave PAW DFT code, at 500 eV on a shifted 3×3×3 mesh. The formula's delta function is broadened to a half-width of 0.1 eV at 1/e of its height. The conductivity is averaged over the axes. The structure is VASP's relaxed one, with no thermal motion, so the temperature enters only by the Fermi function. Spin–orbit coupling, localisation beyond the cell, and a real sample's impurities, voids and surfaces are left out.", "known_error": "It narrowly missed our bar on 93 measured amorphous metals with under 40% of Mn, Fe and Co. It was about 10% low on average, and the root-mean-square error of the logarithm was 26% (32% among films), against 53% for one constant. By a split made afterwards, the 71 that are based on transition metals give 21% against 28%, with 83% of clearly different pairs in the right order, where our bar is 85%. All ten that measure over 300 µΩ cm came out at 0.4 to 0.7 of that. Only one of the 93 held nitrogen, and none was a boride or phosphide of an early transition metal.", "cautions": ["Some of these results are doubtful; see the notes after them."], "at_300_k_microohm_cm": 148.0, "at_other_broadenings_microohm_cm": {"0.05 eV": 159.0, "0.2 eV": 144.0, "0.4 eV": 140.0}, "notes_on_the_results": {"cautions": ["In this cell, the program found no broadening at which the conductivity is level at 300 K.", "Among the checked alloys that were calculated at 100 to 200 µΩ cm, one constant did as well as this method (22%), so a small difference from another such alloy may not be real."]}}, "density_of_states": {"method": "Our sums over the same levels, in r²SCAN without spin, by our plane-wave PAW DFT code, each broadened by exp(−x²/s²) with s = 0.15 eV, and counting both spins.", "known_error": "It wasn't checked against measurements. A measured Sommerfeld coefficient is larger than the bare one, by the electrons' coupling to vibrations and spins.", "at_the_fermi_level_per_ev_and_atom": 0.75}, "run_times": ["r²SCAN ground state and Kubo–Greenwood sums in our DFT code (100 atoms): 464 s on 16 vCPUs (AMD EPYC)."]}